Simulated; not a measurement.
{"formula": "Nb3Rh4Cu", "space_group": "Pmma", "property": "relaxed structure and formation energy", "method": {"name": "r²SCAN", "program": "dft", "known_error": "On alloys and other crystals with few anions or none in our tests, it missed measured formation enthalpies by 0.05 eV per atom and volumes by 1.5% on average. Its competing phases and elements may have used any of our builds. Put on one zero, their energies agreed within 0.13 meV per atom in nine of ten, but about one magnetic run in fifty ended in another state."}, "notes": ["A learned potential took the relaxation's first steps, and DFT finished it. No distortion of lower symmetry was looked for, except any that an order of spins or orbitals brings, so the crystal may be unstable against one.", "The hull is built from a list of measured and predicted phases of these elements, in the same method. Most of those were relaxed by a learned potential and then loosely by DFT, which in a few left the potential's cell as it was.", "In our tests the cohesive energies of 22 transition metals missed by 0.4 eV per atom on average, and a compound carries its elements' errors in proportion.", "The states at the Fermi level are averaged over about 0.1 eV.", "A label such as Nb1 counts that element's sites, in the structure's order.", "The formation energy is relative to bcc Nb, fcc Rh and fcc Cu.", "Our list of phases has no other structure of this formula, so none was compared."], "structure": {"cell": {"a": 8.95, "b": 5.63, "c": 4.737}, "sites": [["Nb", "2a", 0, 0, 0], ["Nb", "2e", 0.25, 0, 0.3874], ["Nb", "2f", 0.25, 0.5, 0.3384], ["Rh", "4h", 0, 0.2552, 0.5], ["Rh", "4k", 0.25, 0.2586, 0.8641], ["Cu", "2b", 0, 0.5, 0]], "relaxed_in": "r²SCAN", "before_relaxation": {"source": "a calculated one from the Alexandria database", "space_group": "Pmma", "cell": {"a": 9.042, "b": 5.696, "c": 4.779}, "sites": [["Nb", "2a", 0, 0, 0], ["Nb", "2e", 0.25, 0, 0.3843], ["Nb", "2f", 0.25, 0.5, 0.3411], ["Rh", "4h", 0, 0.2548, 0.5], ["Rh", "4k", 0.25, 0.2581, 0.8642], ["Cu", "2b", 0, 0.5, 0]]}}, "values": {"formation_energy_eV_per_atom": -0.403, "energy_above_hull_meV_per_atom": 29, "cohesive_energy_eV_per_atom": 6.02, "band_gap_eV": 0.0, "states_at_fermi_level_per_eV_per_atom": 0.62, "unenhanced_sommerfeld_coefficient_mJ_per_K2_per_mol_of_atoms": 1.46, "density_g_per_cm3": 10.49, "volume_Å3_per_atom": 14.92, "magnetic_order": "none", "dimensions_of_bonding": 3, "is_polar": false, "nearest_neighbours_Å": {"Nb–Rh": 2.63, "Rh–Cu": 2.7}, "neighbours": {"Nb1": "8 Rh (4 at 2.75 and 4 at 2.77 Å), 2 Cu at 2.81 Å and 2 Nb at 2.89 Å [cuboctahedron]", "Nb2": "8 Rh (2 at 2.69, 4 at 2.71 and 2 at 2.87 Å) and 4 Nb (2 at 2.82 and 2 at 2.89 Å) [anticuboctahedron]", "Nb3": "8 Rh (2 at 2.63, 4 at 2.74 and 2 at 2.84 Å), 2 Cu at 2.75 Å and 2 Nb at 2.82 Å [anticuboctahedron]", "Rh1": "6 Nb (2 at 2.71, 2 at 2.74 and 2 at 2.77 Å), 2 Cu at 2.74 Å and 4 Rh (1 at 2.76, 2 at 2.83 and 1 at 2.87 Å) [cuboctahedron]", "Rh2": "6 Nb at 2.63 to 2.87 Å, 2 Cu at 2.70 Å and 4 Rh (1 at 2.72, 2 at 2.83 and 1 at 2.91 Å) [anticuboctahedron]", "Cu": "8 Rh (4 at 2.70 and 4 at 2.74 Å) and 4 Nb (2 at 2.75 and 2 at 2.81 Å) [cuboctahedron]"}, "lowest_mixture_of_other_formulas": [{"formula": "NbRh2Cu", "space_group": "Fm-3m", "share_of_atoms": 0.5, "formation_energy_eV_per_atom": -0.413, "structure_is_by_analogy": true}, {"formula": "Nb2Rh", "space_group": "P4_2/mnm", "share_of_atoms": 0.3, "formation_energy_eV_per_atom": -0.365, "structure_is_from": "Alexandria"}, {"formula": "NbRh3", "space_group": "P6_3/mmc", "share_of_atoms": 0.2, "formation_energy_eV_per_atom": -0.582, "structure_is_from": "the Materials Project"}], "energy_above_that_mixture_meV_per_atom": 29}, "notes_on_the_results": {"notes": ["No lower state came from starting with parallel or opposed spins."]}, "run_times": {"relaxation_and_ground_state": ["The learned potential PET-MAD, first guess at the structure, which DFT may not use (16 atoms): 8 s on 4 vCPUs (AMD EPYC).", "r²SCAN single point, 2 runs (16 atoms): 10 s (144 k-points, light settings) and 12 s (36 k-points, spin-polarised) on 4 vCPUs (AMD EPYC).", "r²SCAN single point, 10 runs: from 7 s (16 atoms, 144 k-points, spin-polarised, light settings) to 32 s (32 atoms, 72 k-points, spin-polarised, light settings) on 16 vCPUs, summing to 3.1 min.", "r²SCAN relaxation (16 atoms, 180 k-points, 6 steps): 10 s on 16 vCPUs (AMD EPYC).", "r²SCAN single point with band energies (16 atoms, 180 k-points, bands at 195 k-points): 32 s on 16 vCPUs (Intel Xeon).", "Together these used 63 vCPU-minutes."]}}